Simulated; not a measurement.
{"formula": "VW5Mo2", "space_group": "I4/mmm", "property": "electric field gradients and quadrupole couplings", "method": {"name": "r²SCAN", "program": "dft", "known_error": "In our tests on 74 crystals, 83 quadrupole couplings of various elements lay typically 10% from the measured ones, and within 25% four times in five, though small ones can be far off."}, "notes": ["The gradients are for atoms at rest. Vzz is the tensor's principal value of largest size. A coupling is the size of eQVzz/h, for the isotope's tabulated quadrupole moment Q (Stone, IAEA, INDC(NDS)-0833, 2021). A site's number counts its element's sites in the structure's order.", "Spin–orbit coupling is left out, which can move the gradients at and beside W. In our tests it moved some heavy elements' by next to nothing, and Bi's in Bi₂Se₃ by over half.", "We haven't compared a gradient at W1 and W2 with measurement, so the known error doesn't cover it."], "caution": "Some of these results are doubtful; see the notes after them.", "values": {"sites": {"V": {"Vzz_1e21_V_per_m2": -0.09, "asymmetry": 0.0, "Vzz_axis": "along c", "isotope": "51V", "quadrupole_coupling_size_MHz": 0.114, "highest_NQR_line_MHz": 0.024}, "W1": {"Vzz_1e21_V_per_m2": -2.38, "asymmetry": 0.0}, "W2": {"Vzz_1e21_V_per_m2": -4.72, "asymmetry": 0.53}, "Mo": {"Vzz_1e21_V_per_m2": -0.74, "asymmetry": 0.58, "isotope": "95Mo", "quadrupole_coupling_size_MHz": 0.394, "highest_NQR_line_MHz": 0.112}}}, "structure": {"cell": {"a": 6.281, "c": 6.281}, "sites": [["V", "2a", 0, 0, 0], ["W", "2b", 0, 0, 0.5], ["W", "8f", 0.25, 0.25, 0.25], ["Mo", "4c", 0, 0.5, 0]], "relaxed_in": "r²SCAN", "starting_structure": "a calculated one from the Alexandria database"}, "ground_state": {"method": "r²SCAN", "program": "dft", "energy_above_hull_meV_per_atom": 11, "magnetic_order": "none"}, "notes_on_the_results": {"notes": ["By Löwdin's projections, V's d orbitals hold 3.90 electrons, and dxy + dx²−y² − (dxz + dyz)/2 − dz² is +0.01, with z along the axis of Vzz. These counts move charge from anions to cations, so they compare only between sites with like neighbours, and to about 0.03 electron. A positive imbalance makes Vzz more positive, but uneven p orbitals, which aren't counted, often outweigh it.", "At W1, W2 and Mo, a coarser mesh of k-points may change the gradient by up to a quarter, or by 0.04 × 10²¹ V/m² where it is small."]}, "run_times": {"this_property": ["r²SCAN single point with electric field gradients (8 atoms, 15×15×15 k-mesh): 13 s on 16 vCPUs (AMD EPYC).", "r²SCAN single point with electric field gradients (8 atoms, 1,372 k-points): 19 s on 4 vCPUs (AMD EPYC).", "r²SCAN single point (8 atoms, 9×9×9 k-mesh): 18 s on 4 vCPUs (AMD EPYC).", "Together these used 5.9 vCPU-minutes."]}}